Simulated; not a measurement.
{"formula": "C10H8O4", "space_group": "P-1", "property": "orbital make-up of the electronic states", "method": {"name": "r²SCAN+rVV10, with Löwdin's projections of the states", "program": "our DFT code", "known_error": "In our tests on 61 crystals, our DFT code and VASP agreed within 0.05 eV on a centre and 1 point on a share nine times in ten, but another choice of orbitals often changes a share by 10 to 60% of itself, and typically moves a centre by 0.1 eV, or by 0.3 for an early metal's d and 0.7 for a metal's p."}, "notes": ["Our DFT code projects the states on free atoms' orbitals, made orthogonal by Löwdin's method, and our own script averages over energy, so counts and shares are approximate.", "A shell's centre is the mean energy of the middle 80% of its filled states, over all its element's atoms, and its marks are the means around their 10% and 90% points. Its count includes its share of the bonds, so a formally empty shell has one too.", "Energies are from the valence-band top, and states are counted down to −12 eV. A shell may have gaps between its marks, so its centre is a mean and needn't be a level. Weight in a distant band can pull a mark far out, and the centre too.", "The shares of the highest filled and the lowest empty state are means over any states that are degenerate with them. Those within 0.3 eV can differ, since a flatter band nearby can outweigh that state.", "The rest of the states lies in shells that aren't named, such as most elements' outer s, or in no orbital, as between the atoms.", "The remaining notes are on the crystal's structure and ground state.", "In a crystal of molecules, the gap in r²SCAN+rVV10 was typically 35 to 45% narrower than by G₀W₀ in our tests."], "caution": "Some of these results are doubtful; see the notes after them.", "structure": {"cell": {"a": 6.603, "b": 7.027, "c": 9.458, "alpha": 68.36, "beta": 85.39, "gamma": 69.98}, "sites": [["C", "2i", 0.1115, 0.4576, 0.2271], ["C", "2i", 0.1929, 0.2178, 0.268], ["C", "2i", 0.1965, 0.1397, 0.5513], ["C", "2i", 0.2264, 0.0747, 0.4247], ["C", "2i", 0.2395, 0.1307, 0.1564], ["C", "2i", 0.2413, 0.9898, 0.6988], ["C", "2i", 0.2997, 0.8513, 0.4551], ["C", "2i", 0.3175, 0.7645, 0.7238], ["C", "2i", 0.3202, 0.9026, 0.191], ["C", "2i", 0.3421, 0.6975, 0.6012], ["H", "2i", 0.0574, 0.4871, 0.7451], ["H", "2i", 0.1241, 0.5429, 0.1063], ["H", "2i", 0.1413, 0.3109, 0.5348], ["H", "2i", 0.2008, 0.5069, 0.2916], ["H", "2i", 0.2235, 0.2331, 0.037], ["H", "2i", 0.2783, 0.9424, 0.9133], ["H", "2i", 0.3995, 0.5264, 0.6189], ["H", "2i", 0.4508, 0.4763, 0.8726], ["O", "2i", 0.2134, 0.0603, 0.8159], ["O", "2i", 0.3376, 0.7718, 0.3404], ["O", "2i", 0.3644, 0.6238, 0.8685], ["O", "2i", 0.3784, 0.8061, 0.1008]], "relaxed_in": "r²SCAN+rVV10", "starting_structure": "a measured one from the Crystallography Open Database"}, "values": {"filled_shells": {"C 2p": {"electrons_per_atom": 2.5, "centre_eV": -5.61, "lower_mark_eV": -9.5, "upper_mark_eV": -1.5}, "H 1s": {"electrons_per_atom": 0.6, "centre_eV": -6.4, "lower_mark_eV": -10.2, "upper_mark_eV": -3.8}, "O 2p": {"electrons_per_atom": 4.4, "centre_eV": -5.15, "lower_mark_eV": -9.1, "upper_mark_eV": -2.0}}, "shares_within_0.3_eV_of_the_valence_band_top_percent": {"C 2p": 62, "O 2p": 36, "the rest": 2}, "shares_within_0.3_eV_of_the_conduction_band_bottom_percent": {"C 2p": 77, "O 2p": 17, "H 1s": 3, "the rest": 3}, "shares_of_the_highest_filled_state_percent": {"C 2p": 62, "O 2p": 36, "the rest": 1}, "shares_of_the_lowest_empty_state_percent": {"C 2p": 77, "O 2p": 16, "H 1s": 4, "the rest": 3}}, "ground_state": {"method": "r²SCAN+rVV10", "program": "our DFT code", "energy_above_hull_meV_per_atom": 206, "magnetic_order": "none"}, "notes_on_the_results": {"notes": ["What a shell has below the lowest energy that is counted, as in the 2s bands of N, O and F, is left out, so its count can be short. That limit may run through a band here, so the marks and centres of H 1s may depend on it.", "The remaining notes are on the crystal's structure and ground state.", "Its volume ends 6% smaller than in the measured structure from which it began. The calculation leaves out thermal and zero-point expansion."]}, "run_times": {"this_property": ["Our DFT code, r²SCAN+rVV10 single point with density of states (44 atoms, 48 k-points, 567-point k-mesh for the density of states): 2.3 min on 16 vCPUs (Intel Xeon)."]}}